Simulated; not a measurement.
{"formula": "YScZr2Sb2", "space_group": "I4mm", "property": "Mössbauer parameters", "of": {"nucleus": "121Sb"}, "method": {"name": "r²SCAN", "program": "dft", "known_error": "In our tests its isomer shifts missed 16 measured ones by 0.5 mm/s on average, and its quadrupole couplings missed 83 measured ones of various elements, three of them Sb's, by 10% in the median."}, "notes": ["The parameters are for atoms at rest. Velocities are for the γ ray of 37.13 keV. The coupling is eQVzz, for the ground level's tabulated quadrupole moment Q of −543 mb (Stone, IAEA, INDC(NDS)-0833, 2021). A site's number counts its element's sites in the structure's order.", "The hyperfine field rests on the calculated magnetic order, leaves out its orbital and dipolar parts, and isn't given as a value. At Sb in Pd₂MnSb it was 15% too large (Phys. Rev. C 13, OSTI 7362589).", "The isomer shift is against InSb, from the density at the nucleus by a straight line that is fitted to the measured shifts of 16 sites. In our tests that line put InSb itself at +0.47 mm/s, and not at zero. How well it ranks similar crystals hasn't been tested.", "Spin–orbit coupling is left out, which can move the gradients at and beside Sb. In our tests it moved some heavy elements' by next to nothing, and Bi's in Bi₂Se₃ by over half.", "The gradients are those of the magnetic state, whose order, uneven filling of the orbitals or slight distortion can give a site a gradient or an asymmetry that the structure's symmetry forbids."], "caution": "The crystal's structure or ground state is in some doubt; see the notes after the results.", "values": {"sites": {"Sb1": {"isomer_shift_mm_per_s": 2.08, "quadrupole_coupling_mm_per_s": -2.67, "Vzz_1e21_V_per_m2": 6.09, "asymmetry": 0, "Vzz_axis": "along c (towards a neighbouring Sc)", "contact_hyperfine_field_T": null}, "Sb2": {"isomer_shift_mm_per_s": 2.1, "quadrupole_coupling_mm_per_s": 1.67, "Vzz_1e21_V_per_m2": -3.82, "asymmetry": 0, "Vzz_axis": "along c (towards a neighbouring Y)", "contact_hyperfine_field_T": null}}, "mean_isomer_shift_mm_per_s": 2.09}, "structure": {"cell": {"a": 4.227, "c": 16.346}, "sites": [["Y", "2a", 0, 0, 0], ["Sc", "2a", 0, 0, 0.3509], ["Zr", "4b", 0, 0.5, 0.1796], ["Sb", "2a", 0, 0, 0.5422], ["Sb", "2a", 0, 0, 0.814]], "relaxed_in": "r²SCAN", "starting_structure": "a calculated one from the Open Quantum Materials Database"}, "ground_state": {"method": "r²SCAN", "program": "dft", "energy_above_hull_meV_per_atom": 25, "magnetic_order": "ferromagnetic"}, "notes_on_the_results": {"notes": ["At Sb1 the calculation gives a contact hyperfine field of −1.8 T, counted as positive along the crystal's net spin moment.", "At Sb2 the calculation gives a contact hyperfine field of −2.3 T, counted as positive along the crystal's net spin moment.", "By Löwdin's projections, Sb1's valence shell holds 1.47 s and 3.88 p electrons, of which the p orbital along the axis of Vzz holds 1.29 electrons, and the two across it 1.30 each on average; Sb2's valence shell holds 1.51 s and 3.94 p electrons, of which the p orbital along the axis of Vzz holds 1.32 electrons, and the two across it 1.31 each on average. These counts move charge from anions to cations, so they compare only between sites with like neighbours, and to about 0.03 electron. In our tests an imbalance of under 0.2 electron followed the gradient poorly. In a few test crystals an s electron was worth about −19 mm/s of shift, and a p electron +1.", "The remaining notes are on the crystal's structure and ground state.", "DFT often gives a metal weak moments that the real one lacks, so this one's may not be real."]}, "run_times": {"this_property": ["r²SCAN single point with electric field gradients, 2 runs (6 atoms, spin-polarised): 49 s (1,600 k-points) and 65 s (2,700 k-points) on 16 vCPUs (AMD EPYC).", "r²SCAN single point (6 atoms, 576 k-points, spin-polarised): 79 s on 4 vCPUs (AMD EPYC).", "Together these used 36 vCPU-minutes."]}}